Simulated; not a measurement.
{"series": "A molecule breaks one of a surface atom's bonds (the proton's relay: none; the surface: Ge(111), with one H on each top Ge atom; the site: 1; the bond: to *Ge (a back bond); the atom's end groups: H₃; the atom's bonds to the solid: 1; the added atom: Ge)", "what_changes": "the etchant", "about": "These values are gathered from the members' own records, and the series may have further members that aren't given here. A pair of members is compared in the methods that have both. The methods disagree on it if two put it in opposite orders, each by more than any stated margin, and it's otherwise too close to tell if one is within that margin. Signs are counted likewise. A percentage is null where the mean size is within the margin. Agreement between methods doesn't show that they're right.", "quantities": [{"quantity": "the barrier from the lowest earlier minimum on the surface to the saddle, in eV", "methods_and_checks": ["Plane-wave PAW DFT on slabs in VASP 6.6.1, with no zero-point terms. A learned potential proposed the structures, r²SCAN+rVV10 converged them, and any other method is a single point on those. Where 17 saddles from the same search were set against experiments, mostly for small molecules on silicon and metals, r²SCAN+rVV10's energy from the gas was off by 0.38 eV on average (70% of their mean size), and too low in 16. Against seven measured activation energies of eliminations from silanes, halodisilanes and germanes in the gas, r²SCAN+rVV10 with zero-point terms was off by 0.18 eV on average (8%), and missed our mark on the changes between like reactions (0.28 eV off, or about 100% of their mean size). On those molecules ωB97M-V (7%) and CCSD(T) (5%) met our marks. The highest step of one atom's removal didn't predict the measured activation energies of eight whole etches of Si and SiO₂, and missed our mark. Three of those, all by halogens or their atoms, had a stage for which no path to a stable product was found, and the other five were off by 0.8 eV on average (about 80%). These checks, and any counts of repeated searches, are from calculations in our DFT code, another code. The quickest 26 of 28 steps that were searched afresh in both codes had the same sort of outcome, though in one a search found only a part of the path. Their r²SCAN+rVV10 barriers and other energies differed by a mean 0.018 eV (under 2%), and by at most 0.05 eV but for two reaction energies (0.13 and 0.28 eV), whose searches probably found different products. The other 2 weren't compared. RPBE has no dispersion term, so can put a state that dispersion binds, as it does a large adsorbed molecule, far too high. The methods' agreement is therefore also counted without it. A value “on a cluster” is a hybrid's on the slab, corrected to the named method on a cluster that is cut from it, and so isn't independent of that hybrid's."], "members": [{"member": "HCl", "r²SCAN+rVV10": 1.51, "CCSD(T) on a cluster": 1.82, "HSE06-D3(BJ)": 1.61, "rev-vdW-DF2": 1.43, "RPBE": 1.73, "ωB97M-V on a cluster": 1.7}, {"member": "HF", "r²SCAN+rVV10": 1.75, "CCSD(T) on a cluster": 2.12, "HSE06-D3(BJ)": 1.89, "rev-vdW-DF2": 1.64, "RPBE": 1.76, "ωB97M-V on a cluster": 1.95}, {"member": "H₂O", "r²SCAN+rVV10": 1.58, "CCSD(T) on a cluster": 1.82, "HSE06-D3(BJ)": 1.65, "rev-vdW-DF2": 1.43, "RPBE": 1.5, "ωB97M-V on a cluster": 1.74}], "agreement": {"margin": 0.03, "all methods but CCSD(T) on a cluster and RPBE and ωB97M-V on a cluster": {"on_each_member's_sign": {"agree": 3, "disagree": 0}, "on_each_pair's_order": {"agree": 2, "disagree": 0, "too_close_to_tell": 1}}, "all methods": {"on_each_member's_sign": {"agree": 3, "disagree": 0}, "on_each_pair's_order": {"agree": 1, "disagree": 1, "too_close_to_tell": 1}}, "HSE06-D3(BJ) against r²SCAN+rVV10": {"on_each_member's_sign": {"agree": 3, "disagree": 0}, "on_each_pair's_order": {"agree": 3, "disagree": 0}, "mean_difference": 0.103, "mean_absolute_difference_as_percent_of_the_mean_size": 6.4, "mean_absolute_difference_in_changes_between_members_as_percent_of_their_mean_size": 29.2}, "rev-vdW-DF2 against r²SCAN+rVV10": {"on_each_member's_sign": {"agree": 3, "disagree": 0}, "on_each_pair's_order": {"agree": 2, "disagree": 0, "too_close_to_tell": 1}, "mean_difference": -0.113, "mean_absolute_difference_as_percent_of_the_mean_size": 7.0, "mean_absolute_difference_in_changes_between_members_as_percent_of_their_mean_size": 29.2}, "CCSD(T) on a cluster against r²SCAN+rVV10": {"on_each_member's_sign": {"agree": 3, "disagree": 0}, "on_each_pair's_order": {"agree": 2, "disagree": 0, "too_close_to_tell": 1}, "mean_difference": 0.307, "mean_absolute_difference_as_percent_of_the_mean_size": 19.0, "mean_absolute_difference_in_changes_between_members_as_percent_of_their_mean_size": 54.2}, "RPBE against r²SCAN+rVV10": {"on_each_member's_sign": {"agree": 3, "disagree": 0}, "on_each_pair's_order": {"agree": 1, "disagree": 1, "too_close_to_tell": 1}, "mean_difference": 0.05, "mean_absolute_difference_as_percent_of_the_mean_size": 6.4, "mean_absolute_difference_in_changes_between_members_as_percent_of_their_mean_size": 125.0}, "ωB97M-V on a cluster against r²SCAN+rVV10": {"on_each_member's_sign": {"agree": 3, "disagree": 0}, "on_each_pair's_order": {"agree": 3, "disagree": 0}, "mean_difference": 0.183, "mean_absolute_difference_as_percent_of_the_mean_size": 11.4, "mean_absolute_difference_in_changes_between_members_as_percent_of_their_mean_size": 16.7}}}, {"quantity": "the largest rise on the whole way from the reactants to the products, any desorption included, in eV", "methods_and_checks": ["Plane-wave PAW DFT on slabs in VASP 6.6.1, with no zero-point terms. A learned potential proposed the structures, r²SCAN+rVV10 converged them, and any other method is a single point on those. Where 17 saddles from the same search were set against experiments, mostly for small molecules on silicon and metals, r²SCAN+rVV10's energy from the gas was off by 0.38 eV on average (70% of their mean size), and too low in 16. Against seven measured activation energies of eliminations from silanes, halodisilanes and germanes in the gas, r²SCAN+rVV10 with zero-point terms was off by 0.18 eV on average (8%), and missed our mark on the changes between like reactions (0.28 eV off, or about 100% of their mean size). On those molecules ωB97M-V (7%) and CCSD(T) (5%) met our marks. The highest step of one atom's removal didn't predict the measured activation energies of eight whole etches of Si and SiO₂, and missed our mark. Three of those, all by halogens or their atoms, had a stage for which no path to a stable product was found, and the other five were off by 0.8 eV on average (about 80%). These checks, and any counts of repeated searches, are from calculations in our DFT code, another code. The quickest 26 of 28 steps that were searched afresh in both codes had the same sort of outcome, though in one a search found only a part of the path. Their r²SCAN+rVV10 barriers and other energies differed by a mean 0.018 eV (under 2%), and by at most 0.05 eV but for two reaction energies (0.13 and 0.28 eV), whose searches probably found different products. The other 2 weren't compared. RPBE has no dispersion term, so can put a state that dispersion binds, as it does a large adsorbed molecule, far too high. The methods' agreement is therefore also counted without it. A value “on a cluster” is a hybrid's on the slab, corrected to the named method on a cluster that is cut from it, and so isn't independent of that hybrid's."], "members": [{"member": "HCl", "r²SCAN+rVV10": 1.51, "CCSD(T) on a cluster": 1.82, "HSE06-D3(BJ)": 1.61, "rev-vdW-DF2": 1.43, "RPBE": 1.8, "ωB97M-V on a cluster": 1.7}, {"member": "HF", "r²SCAN+rVV10": 1.75, "CCSD(T) on a cluster": 2.12, "HSE06-D3(BJ)": 1.89, "rev-vdW-DF2": 1.64, "RPBE": 1.76, "ωB97M-V on a cluster": 1.95}, {"member": "H₂O", "r²SCAN+rVV10": 1.58, "CCSD(T) on a cluster": 1.82, "HSE06-D3(BJ)": 1.65, "rev-vdW-DF2": 1.43, "RPBE": 1.65, "ωB97M-V on a cluster": 1.74}], "agreement": {"margin": 0.03, "all methods but CCSD(T) on a cluster and RPBE and ωB97M-V on a cluster": {"on_each_member's_sign": {"agree": 3, "disagree": 0}, "on_each_pair's_order": {"agree": 2, "disagree": 0, "too_close_to_tell": 1}}, "all methods": {"on_each_member's_sign": {"agree": 3, "disagree": 0}, "on_each_pair's_order": {"agree": 1, "disagree": 2}}, "HSE06-D3(BJ) against r²SCAN+rVV10": {"on_each_member's_sign": {"agree": 3, "disagree": 0}, "on_each_pair's_order": {"agree": 3, "disagree": 0}, "mean_difference": 0.103, "mean_absolute_difference_as_percent_of_the_mean_size": 6.4, "mean_absolute_difference_in_changes_between_members_as_percent_of_their_mean_size": 29.2}, "rev-vdW-DF2 against r²SCAN+rVV10": {"on_each_member's_sign": {"agree": 3, "disagree": 0}, "on_each_pair's_order": {"agree": 2, "disagree": 0, "too_close_to_tell": 1}, "mean_difference": -0.113, "mean_absolute_difference_as_percent_of_the_mean_size": 7.0, "mean_absolute_difference_in_changes_between_members_as_percent_of_their_mean_size": 29.2}, "CCSD(T) on a cluster against r²SCAN+rVV10": {"on_each_member's_sign": {"agree": 3, "disagree": 0}, "on_each_pair's_order": {"agree": 2, "disagree": 0, "too_close_to_tell": 1}, "mean_difference": 0.307, "mean_absolute_difference_as_percent_of_the_mean_size": 19.0, "mean_absolute_difference_in_changes_between_members_as_percent_of_their_mean_size": 54.2}, "RPBE against r²SCAN+rVV10": {"on_each_member's_sign": {"agree": 3, "disagree": 0}, "on_each_pair's_order": {"agree": 1, "disagree": 2}, "mean_difference": 0.123, "mean_absolute_difference_as_percent_of_the_mean_size": 7.6, "mean_absolute_difference_in_changes_between_members_as_percent_of_their_mean_size": 116.7}, "ωB97M-V on a cluster against r²SCAN+rVV10": {"on_each_member's_sign": {"agree": 3, "disagree": 0}, "on_each_pair's_order": {"agree": 3, "disagree": 0}, "mean_difference": 0.183, "mean_absolute_difference_as_percent_of_the_mean_size": 11.4, "mean_absolute_difference_in_changes_between_members_as_percent_of_their_mean_size": 16.7}}}, {"quantity": "the saddle's energy from the gas, in eV", "methods_and_checks": ["Plane-wave PAW DFT on slabs in VASP 6.6.1, with no zero-point terms. A learned potential proposed the structures, r²SCAN+rVV10 converged them, and any other method is a single point on those. Where 17 saddles from the same search were set against experiments, mostly for small molecules on silicon and metals, r²SCAN+rVV10's energy from the gas was off by 0.38 eV on average (70% of their mean size), and too low in 16. Against seven measured activation energies of eliminations from silanes, halodisilanes and germanes in the gas, r²SCAN+rVV10 with zero-point terms was off by 0.18 eV on average (8%), and missed our mark on the changes between like reactions (0.28 eV off, or about 100% of their mean size). On those molecules ωB97M-V (7%) and CCSD(T) (5%) met our marks. The highest step of one atom's removal didn't predict the measured activation energies of eight whole etches of Si and SiO₂, and missed our mark. Three of those, all by halogens or their atoms, had a stage for which no path to a stable product was found, and the other five were off by 0.8 eV on average (about 80%). These checks, and any counts of repeated searches, are from calculations in our DFT code, another code. The quickest 26 of 28 steps that were searched afresh in both codes had the same sort of outcome, though in one a search found only a part of the path. Their r²SCAN+rVV10 barriers and other energies differed by a mean 0.018 eV (under 2%), and by at most 0.05 eV but for two reaction energies (0.13 and 0.28 eV), whose searches probably found different products. The other 2 weren't compared. RPBE has no dispersion term, so can put a state that dispersion binds, as it does a large adsorbed molecule, far too high. The methods' agreement is therefore also counted without it. A value “on a cluster” is a hybrid's on the slab, corrected to the named method on a cluster that is cut from it, and so isn't independent of that hybrid's."], "members": [{"member": "HCl", "r²SCAN+rVV10": 1.38, "CCSD(T) on a cluster": 1.68, "HSE06-D3(BJ)": 1.44, "rev-vdW-DF2": 1.31, "RPBE": 1.8, "ωB97M-V on a cluster": 1.56}, {"member": "HF", "r²SCAN+rVV10": 1.58, "CCSD(T) on a cluster": 1.98, "HSE06-D3(BJ)": 1.74, "rev-vdW-DF2": 1.47, "RPBE": 1.75, "ωB97M-V on a cluster": 1.8}, {"member": "H₂O", "r²SCAN+rVV10": 1.44, "CCSD(T) on a cluster": 1.71, "HSE06-D3(BJ)": 1.52, "rev-vdW-DF2": 1.31, "RPBE": 1.65, "ωB97M-V on a cluster": 1.6}], "agreement": {"margin": 0.03, "all methods but CCSD(T) on a cluster and RPBE and ωB97M-V on a cluster": {"on_each_member's_sign": {"agree": 3, "disagree": 0}, "on_each_pair's_order": {"agree": 2, "disagree": 0, "too_close_to_tell": 1}}, "all methods": {"on_each_member's_sign": {"agree": 3, "disagree": 0}, "on_each_pair's_order": {"agree": 1, "disagree": 2}}, "HSE06-D3(BJ) against r²SCAN+rVV10": {"on_each_member's_sign": {"agree": 3, "disagree": 0}, "on_each_pair's_order": {"agree": 3, "disagree": 0}, "mean_difference": 0.1, "mean_absolute_difference_as_percent_of_the_mean_size": 6.8, "mean_absolute_difference_in_changes_between_members_as_percent_of_their_mean_size": 50.0}, "rev-vdW-DF2 against r²SCAN+rVV10": {"on_each_member's_sign": {"agree": 3, "disagree": 0}, "on_each_pair's_order": {"agree": 2, "disagree": 0, "too_close_to_tell": 1}, "mean_difference": -0.103, "mean_absolute_difference_as_percent_of_the_mean_size": 7.0, "mean_absolute_difference_in_changes_between_members_as_percent_of_their_mean_size": 30.0}, "CCSD(T) on a cluster against r²SCAN+rVV10": {"on_each_member's_sign": {"agree": 3, "disagree": 0}, "on_each_pair's_order": {"agree": 2, "disagree": 0, "too_close_to_tell": 1}, "mean_difference": 0.323, "mean_absolute_difference_as_percent_of_the_mean_size": 22.0, "mean_absolute_difference_in_changes_between_members_as_percent_of_their_mean_size": 65.0}, "RPBE against r²SCAN+rVV10": {"on_each_member's_sign": {"agree": 3, "disagree": 0}, "on_each_pair's_order": {"agree": 1, "disagree": 2}, "mean_difference": 0.267, "mean_absolute_difference_as_percent_of_the_mean_size": 18.2, "mean_absolute_difference_in_changes_between_members_as_percent_of_their_mean_size": 125.0}, "ωB97M-V on a cluster against r²SCAN+rVV10": {"on_each_member's_sign": {"agree": 3, "disagree": 0}, "on_each_pair's_order": {"agree": 3, "disagree": 0}, "mean_difference": 0.187, "mean_absolute_difference_as_percent_of_the_mean_size": 12.7, "mean_absolute_difference_in_changes_between_members_as_percent_of_their_mean_size": 30.0}}}, {"quantity": "the adsorption energy, in eV", "methods_and_checks": ["Plane-wave PAW DFT on slabs in VASP 6.6.1, with no zero-point terms. A learned potential proposed the structures, r²SCAN+rVV10 converged them, and any other method is a single point on those. Where 17 saddles from the same search were set against experiments, mostly for small molecules on silicon and metals, r²SCAN+rVV10's energy from the gas was off by 0.38 eV on average (70% of their mean size), and too low in 16. Against seven measured activation energies of eliminations from silanes, halodisilanes and germanes in the gas, r²SCAN+rVV10 with zero-point terms was off by 0.18 eV on average (8%), and missed our mark on the changes between like reactions (0.28 eV off, or about 100% of their mean size). On those molecules ωB97M-V (7%) and CCSD(T) (5%) met our marks. The highest step of one atom's removal didn't predict the measured activation energies of eight whole etches of Si and SiO₂, and missed our mark. Three of those, all by halogens or their atoms, had a stage for which no path to a stable product was found, and the other five were off by 0.8 eV on average (about 80%). These checks, and any counts of repeated searches, are from calculations in our DFT code, another code. The quickest 26 of 28 steps that were searched afresh in both codes had the same sort of outcome, though in one a search found only a part of the path. Their r²SCAN+rVV10 barriers and other energies differed by a mean 0.018 eV (under 2%), and by at most 0.05 eV but for two reaction energies (0.13 and 0.28 eV), whose searches probably found different products. The other 2 weren't compared. RPBE has no dispersion term, so can put a state that dispersion binds, as it does a large adsorbed molecule, far too high. The methods' agreement is therefore also counted without it. A value “on a cluster” is a hybrid's on the slab, corrected to the named method on a cluster that is cut from it, and so isn't independent of that hybrid's."], "members": [{"member": "HCl", "r²SCAN+rVV10": -0.13, "CCSD(T) on a cluster": -0.14, "HSE06-D3(BJ)": -0.17, "rev-vdW-DF2": -0.12, "RPBE": 0.08, "ωB97M-V on a cluster": -0.14}, {"member": "HF", "r²SCAN+rVV10": -0.18, "CCSD(T) on a cluster": -0.14, "HSE06-D3(BJ)": -0.15, "rev-vdW-DF2": -0.17, "RPBE": 0.0, "ωB97M-V on a cluster": -0.15}, {"member": "H₂O", "r²SCAN+rVV10": -0.14, "CCSD(T) on a cluster": -0.11, "HSE06-D3(BJ)": -0.12, "rev-vdW-DF2": -0.12, "RPBE": 0.15, "ωB97M-V on a cluster": -0.14}], "agreement": {"margin": 0.03, "all methods but CCSD(T) on a cluster and RPBE and ωB97M-V on a cluster": {"on_each_member's_sign": {"agree": 3, "disagree": 0}, "on_each_pair's_order": {"agree": 0, "disagree": 0, "too_close_to_tell": 3}}, "all methods": {"on_each_member's_sign": {"agree": 0, "disagree": 2, "too_close_to_tell": 1}, "on_each_pair's_order": {"agree": 0, "disagree": 0, "too_close_to_tell": 3}}, "HSE06-D3(BJ) against r²SCAN+rVV10": {"on_each_member's_sign": {"agree": 3, "disagree": 0}, "on_each_pair's_order": {"agree": 0, "disagree": 0, "too_close_to_tell": 3}, "mean_difference": 0.00333, "mean_absolute_difference_as_percent_of_the_mean_size": 20.0, "mean_absolute_difference_in_changes_between_members_as_percent_of_their_mean_size": 140.0}, "rev-vdW-DF2 against r²SCAN+rVV10": {"on_each_member's_sign": {"agree": 3, "disagree": 0}, "on_each_pair's_order": {"agree": 2, "disagree": 0, "too_close_to_tell": 1}, "mean_difference": 0.0133, "mean_absolute_difference_as_percent_of_the_mean_size": 8.9, "mean_absolute_difference_in_changes_between_members_as_percent_of_their_mean_size": 20.0}, "CCSD(T) on a cluster against r²SCAN+rVV10": {"on_each_member's_sign": {"agree": 3, "disagree": 0}, "on_each_pair's_order": {"agree": 0, "disagree": 0, "too_close_to_tell": 3}, "mean_difference": 0.02, "mean_absolute_difference_as_percent_of_the_mean_size": 17.8, "mean_absolute_difference_in_changes_between_members_as_percent_of_their_mean_size": 100.0}, "RPBE against r²SCAN+rVV10": {"on_each_member's_sign": {"agree": 0, "disagree": 2, "too_close_to_tell": 1}, "on_each_pair's_order": {"agree": 2, "disagree": 0, "too_close_to_tell": 1}, "mean_difference": 0.227, "mean_absolute_difference_as_percent_of_the_mean_size": 151.1, "mean_absolute_difference_in_changes_between_members_as_percent_of_their_mean_size": 220.0}, "ωB97M-V on a cluster against r²SCAN+rVV10": {"on_each_member's_sign": {"agree": 3, "disagree": 0}, "on_each_pair's_order": {"agree": 0, "disagree": 0, "too_close_to_tell": 3}, "mean_difference": 0.00667, "mean_absolute_difference_as_percent_of_the_mean_size": 8.9, "mean_absolute_difference_in_changes_between_members_as_percent_of_their_mean_size": 80.0}}}, {"quantity": "the reaction energy, in eV", "methods_and_checks": ["Plane-wave PAW DFT on slabs in VASP 6.6.1, with no zero-point terms. A learned potential proposed the structures, r²SCAN+rVV10 converged them, and any other method is a single point on those. Where 17 saddles from the same search were set against experiments, mostly for small molecules on silicon and metals, r²SCAN+rVV10's energy from the gas was off by 0.38 eV on average (70% of their mean size), and too low in 16. Against seven measured activation energies of eliminations from silanes, halodisilanes and germanes in the gas, r²SCAN+rVV10 with zero-point terms was off by 0.18 eV on average (8%), and missed our mark on the changes between like reactions (0.28 eV off, or about 100% of their mean size). On those molecules ωB97M-V (7%) and CCSD(T) (5%) met our marks. The highest step of one atom's removal didn't predict the measured activation energies of eight whole etches of Si and SiO₂, and missed our mark. Three of those, all by halogens or their atoms, had a stage for which no path to a stable product was found, and the other five were off by 0.8 eV on average (about 80%). These checks, and any counts of repeated searches, are from calculations in our DFT code, another code. The quickest 26 of 28 steps that were searched afresh in both codes had the same sort of outcome, though in one a search found only a part of the path. Their r²SCAN+rVV10 barriers and other energies differed by a mean 0.018 eV (under 2%), and by at most 0.05 eV but for two reaction energies (0.13 and 0.28 eV), whose searches probably found different products. The other 2 weren't compared. RPBE has no dispersion term, so can put a state that dispersion binds, as it does a large adsorbed molecule, far too high. The methods' agreement is therefore also counted without it. A value “on a cluster” is a hybrid's on the slab, corrected to the named method on a cluster that is cut from it, and so isn't independent of that hybrid's."], "members": [{"member": "HCl", "r²SCAN+rVV10": -0.07, "CCSD(T) on a cluster": 0.05, "HSE06-D3(BJ)": 0.08, "rev-vdW-DF2": -0.02, "RPBE": -0.24, "ωB97M-V on a cluster": -0.02}, {"member": "HF", "r²SCAN+rVV10": 0.11, "CCSD(T) on a cluster": 0.23, "HSE06-D3(BJ)": 0.32, "rev-vdW-DF2": 0.15, "RPBE": -0.08, "ωB97M-V on a cluster": 0.15}, {"member": "H₂O", "r²SCAN+rVV10": 0.5, "CCSD(T) on a cluster": 0.59, "HSE06-D3(BJ)": 0.69, "rev-vdW-DF2": 0.53, "RPBE": 0.33, "ωB97M-V on a cluster": 0.55}], "agreement": {"margin": 0.03, "all methods but CCSD(T) on a cluster and RPBE and ωB97M-V on a cluster": {"on_each_member's_sign": {"agree": 2, "disagree": 1}, "on_each_pair's_order": {"agree": 3, "disagree": 0}}, "all methods": {"on_each_member's_sign": {"agree": 1, "disagree": 2}, "on_each_pair's_order": {"agree": 3, "disagree": 0}}, "HSE06-D3(BJ) against r²SCAN+rVV10": {"on_each_member's_sign": {"agree": 2, "disagree": 1}, "on_each_pair's_order": {"agree": 3, "disagree": 0}, "mean_difference": 0.183, "mean_absolute_difference_as_percent_of_the_mean_size": 80.9, "mean_absolute_difference_in_changes_between_members_as_percent_of_their_mean_size": 10.5}, "rev-vdW-DF2 against r²SCAN+rVV10": {"on_each_member's_sign": {"agree": 2, "disagree": 0, "too_close_to_tell": 1}, "on_each_pair's_order": {"agree": 3, "disagree": 0}, "mean_difference": 0.04, "mean_absolute_difference_as_percent_of_the_mean_size": 17.6, "mean_absolute_difference_in_changes_between_members_as_percent_of_their_mean_size": 3.5}, "CCSD(T) on a cluster against r²SCAN+rVV10": {"on_each_member's_sign": {"agree": 2, "disagree": 1}, "on_each_pair's_order": {"agree": 3, "disagree": 0}, "mean_difference": 0.11, "mean_absolute_difference_as_percent_of_the_mean_size": 48.5, "mean_absolute_difference_in_changes_between_members_as_percent_of_their_mean_size": 5.3}, "RPBE against r²SCAN+rVV10": {"on_each_member's_sign": {"agree": 2, "disagree": 1}, "on_each_pair's_order": {"agree": 3, "disagree": 0}, "mean_difference": -0.177, "mean_absolute_difference_as_percent_of_the_mean_size": 77.9, "mean_absolute_difference_in_changes_between_members_as_percent_of_their_mean_size": 3.5}, "ωB97M-V on a cluster against r²SCAN+rVV10": {"on_each_member's_sign": {"agree": 2, "disagree": 0, "too_close_to_tell": 1}, "on_each_pair's_order": {"agree": 3, "disagree": 0}, "mean_difference": 0.0467, "mean_absolute_difference_as_percent_of_the_mean_size": 20.6, "mean_absolute_difference_in_changes_between_members_as_percent_of_their_mean_size": 1.8}}}]}